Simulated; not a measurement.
{"title": "HCl breaking the Ge–Ge chain bond of (*Ge)(*GeH)₂GeBr, on Ge(110), with one H on each top Ge atom", "sort": "cleavage of a chain bond", "process": "chemical etching, by neutral molecules or atoms in a vacuum, with no ions, light or solvent", "equation": "(*Ge)(*GeH)₂GeBr + HCl(g) → (*Ge)(*GeH)GeBrCl + *GeH₂", "notation": "A star marks an atom that is bound to the rest of the solid, a dot a dangling bond, and (g) one molecule or atom in the gas.", "surface": "Ge(110), with one H on each top Ge atom. On the reacting Ge atom, Br took the place of H.", "molecules": ["HCl, hydrogen chloride"], "series": [{"series": "A molecule breaks one of a surface atom's bonds (the proton's relay: none; the surface: Ge(110), with one H on each top Ge atom; the site: 1; the bond: to *GeH (a chain bond); the atom's end groups: Br; the atom's bonds to the solid: 3)", "what_changes": "the etchant", "here": "HCl"}, {"series": "A molecule breaks one of a surface atom's bonds (the etchant: HCl; the proton's relay: none; the surface: Ge(110), with one H on each top Ge atom; the site: 1; the bond: to *GeH (a chain bond); the atom's bonds to the solid: 3)", "what_changes": "the atom's end groups", "here": "Br"}, {"series": "A molecule breaks one of a surface atom's bonds (the etchant: HCl; the proton's relay: none; the atom's end groups: Br; the atom's bonds to the solid: 3; the kind of bond: one to the solid)", "what_changes": "the surface and its site", "here": "Ge(110), with one H on each top Ge atom; site 1; (*Ge)(*GeH)₂GeBr; bond to *GeH (a chain bond)"}], "method": {"slab": "The slab was cut from the bulk crystal, with 5 atomic layers and an H-capped back. The lowest layer and its H are held. For this record DFT relaxed all but the 24 held atoms of the slab's 84 (Ge₆₀H₂₃Br), in a periodic cell of 12.00 by 11.31 Å at 90° (1.36 nm²) that is 27.5 Å high. The cell's sides and the held atoms' places were set beforehand, with our DFT code, another plane-wave PAW code.", "dft": "Plane-wave PAW DFT in VASP 6.6.1, with a cutoff of 500 eV, a 2×2 mesh of k-points shifted from Γ by 0.5 and 0.5 of a step, Gaussian smearing of 0.01 eV and a dipole correction. Each gas is one molecule in a box, at the same cutoff. The PAW datasets are VASP's Br_GW, Cl_h, Ge_GW, Ge_d and H_GW, whose projectors are applied in real space on slabs. Of an element's two, the one with the d shell as valence is for its atoms in the bonds that the search named, those that leave, those bound to N, O or F before the step, and a gas's. Structures were converged on r²SCAN+rVV10's own forces, to 0.03 eV/Å unless a doubt says otherwise, by our optimiser, in which a learned potential only chooses the next point. Each energy is then a single point from a fresh start, with its total moment held at a whole number. Where a closed shell on a slab had orbitals that polarise easily, or a narrow gap, a start with opposed moments was tried too, and a triplet if that won, if the gap was narrow or, in r²SCAN+rVV10, if one atom had filled and empty levels close together. A molecule with a small gap was tried at other total moments. Other methods began from r²SCAN+rVV10's moments, and on a slab kept an open shell's total. The lowest state is given, and that search can miss a lower one. The values in HSE06-D3(BJ), rev-vdW-DF2 and RPBE are such single points on r²SCAN+rVV10's structures, and not those methods' own minima or saddles. RPBE has no dispersion term, so can put a state that dispersion binds, as it does a large adsorbed molecule, far too high. Short launches in RPBE start each run, seed its spins, and print the charges of r²SCAN+rVV10's orbitals, which they then hold still. Their energies and forces, of which VASP can warn, aren't used. HSE06's exact exchange is on VASP's coarser grid (PRECFOCK = Fast), which by an estimate puts about 1% of such cases off by 0.02 to 0.05 eV, or over 10% of a small value.", "search": "Paths were searched with the potential PET-MAD (PET-MAD-S 1.6, learned from r²SCAN without spin), with D3(BJ) added. From 2 choices of reacting atoms it relaxed 287 poses with the bonds half made, tried to climb from 7 of them to saddles, and drove the bonds from 30 other starts, and found 3 paths, repeats included. 2 of the lowest paths were then tried in DFT. A path, or another reaction altogether, may exist. Beside those counts, a second search from 22 new starts, with another learned potential, offered DFT no further path.", "zero_point_terms": "They are harmonic, from the vibrations of 12 atoms at and around the reacting bonds, with all the others held. DFT's are from central differences of 0.03 Å, which soften the turning of an X–H, so that a free H₂'s or HF's reads up to about 200i cm⁻¹. "}, "known_errors": ["Where 17 saddles from the same search were set against experiments, mostly for small molecules on silicon and metals, r²SCAN+rVV10's energy from the gas was off by 0.38 eV on average (70% of their mean size), and too low in 16. Against seven measured activation energies of eliminations from silanes, halodisilanes and germanes in the gas, r²SCAN+rVV10 with zero-point terms was off by 0.18 eV on average (8%), and missed our mark on the changes between like reactions (0.28 eV off, or about 100% of their mean size). On those molecules ωB97M-V (7%) and CCSD(T) (5%) met our marks. The highest step of one atom's removal didn't predict the measured activation energies of eight whole etches of Si and SiO₂, and missed our mark. Three of those, all by halogens or their atoms, had a stage for which no path to a stable product was found, and the other five were off by 0.8 eV on average (about 80%). These checks, and any counts of repeated searches, are from calculations in our DFT code, another code. The quickest 26 of 28 steps that were searched afresh in both codes had the same sort of outcome, though in one a search found only a part of the path. Their r²SCAN+rVV10 barriers and other energies differed by a mean 0.018 eV (under 2%), and by at most 0.05 eV but for two reaction energies (0.13 and 0.28 eV), whose searches probably found different products. The other 2 weren't compared.", "In a random 44 steps with a whole barrier, a harder search from another seed moved that by a mean 0.04 eV (3%), and lowered no highest saddle by over 0.05 eV, but in two it found only a barrier 0.3 or 0.5 eV (5 or 48%) higher. Of eight with a partial or stray path, it lowered one by 1.05 eV (75% of those barriers' mean). Of 11 with no barrier, it gave a saddle in one. ", "Energies are electronic ones, extrapolated to no smearing, with no zero-point, thermal or entropy terms and no spin–orbit coupling. They hold for this slab and coverage, and the slab's size wasn't varied for this case."], "reacting_bonds": {"mechanism_searched": "The reacting Ge atom gains Cl, and the Ge atom from which it parts gains H.", "where_the_product's_search_began": "directly", "bonds_to_form": ["Ge49–Cl85", "Ge57–H86"], "bonds_to_break": ["Cl85–H86", "Ge49–Ge57"]}, "outcome": "No path for this step was found, so the barrier is unknown. The search ended thus: “It reacted in another way first.” The product is the lowest that a separate search with the potential found, relaxed by DFT.", "values": [{"quantity": "barrier", "definition": "No path was found.", "eV": null}, {"quantity": "adsorption energy", "definition": "The energy of the adsorbed complex less that of the reactants apart. It's negative where the gas binds, before it reacts. Only places near the reacting sites were searched.", "eV": {"r²SCAN+rVV10": -0.24, "HSE06-D3(BJ)": -0.27, "rev-vdW-DF2": -0.25, "RPBE": -0.04}, "agreement": "The slab's 3 methods with dispersion agree on the sign, and span 0.03 eV, or 13% of r²SCAN+rVV10's value. RPBE, without dispersion, has the same sign as r²SCAN+rVV10.", "zero_point_term_to_add_eV": {"r²SCAN+rVV10": 0.04}}, {"quantity": "reaction energy", "definition": "The energy of the surface after the step less that of the reactants apart. It's negative where the step releases energy.", "eV": {"r²SCAN+rVV10": 1.15, "HSE06-D3(BJ)": 1.16, "rev-vdW-DF2": 1.11, "RPBE": 1.71}, "agreement": "The slab's 3 methods with dispersion agree on the sign, and span 0.05 eV, or 4% of r²SCAN+rVV10's value. RPBE, without dispersion, has the same sign as r²SCAN+rVV10.", "zero_point_term_to_add_eV": {"r²SCAN+rVV10": 0.05}}], "states": {"about": "All of these are r²SCAN+rVV10's, unless a key names another method. An atom's number is its place in the cell, and a bonded neighbour is any atom within about 1.3 times the sum of the covalent radii, which at a saddle can be a mere contact. Energies count from the surface before the step, with any arriving gas far away. Stiff vibrations are the harmonic ones above 1300 cm⁻¹, of the atoms around the reacting bonds alone. A slab's gap and edges are those of the whole thin slab at its k-points, surface states and underside included, so they aren't the material's own. Those points omit Γ, so they can overstate even the slab's gap, and serve only to compare states. Where a molecule has no bound empty level, its LUMO is a state of its box. The dipole is the whole cell's, and is positive where its positive end is on top. Bader's charges are left out where their basins were doubtful, and on a slab with covalent bonds between like atoms, where their signs can mislead. Hirshfeld's are on another scale, and are usually several times smaller. ", "in_order": [{"state": "the surface before the step", "is": "a minimum", "lengths_Å": {"Ge49–Ge57": 2.43}, "stiff_vibrations_per_cm": [2051, 2054, 2075], "bonded_neighbours_Å": {"Ge49": "Br84 2.36, Ge57 2.43, Ge55 2.43, Ge45 2.45", "Ge57": "H80 1.54, Ge51 2.43, Ge49 2.43, Ge40 2.44"}, "hirshfeld_charges_e": {"Ge49": 0.09, "Ge57": 0.05}, "gap_eV": {"r²SCAN+rVV10": 2.11, "HSE06-D3(BJ)": 2.46}, "band_edges_from_the_vacuum_eV": {"r²SCAN+rVV10": {"highest_filled": -5.2, "lowest_empty": -3.09}, "HSE06-D3(BJ)": {"highest_filled": -5.37, "lowest_empty": -2.92}}, "dipole_e_Å": -0.19}, {"state": "the arriving gas", "is": "a molecule of HCl", "lengths_Å": {"Cl85–H86": 1.28}, "stiff_vibrations_per_cm": [2979], "bonded_neighbours_Å": {"Cl85": "H86 1.28", "H86": "Cl85 1.28"}, "hirshfeld_charges_e": {"Cl85": -0.11, "H86": 0.11}, "homo_lumo_gap_eV": {"r²SCAN+rVV10": 7.79, "HSE06-D3(BJ)": 8.3}}, {"state": "the adsorbed complex", "is": "a minimum off the path, the lowest that was found with the gas whole, which may lie at another site", "energy_eV": -0.24, "lengths_Å": {"Cl85–H86": 1.3, "H86–Br84": 2.45, "Cl85–Br84": 3.73}, "stiff_vibrations_per_cm": [2070, 2072, 2075, 2713], "bonded_neighbours_Å": {"Br84": "Ge49 2.39", "Cl85": "H86 1.30", "H86": "Cl85 1.30"}, "hirshfeld_charges_e": {"Br84": -0.08, "Cl85": -0.11, "H86": 0.06}, "gap_eV": {"r²SCAN+rVV10": 2.09, "HSE06-D3(BJ)": 2.44}, "dipole_e_Å": -0.35}, {"state": "the surface after the step", "is": "a minimum", "energy_eV": 1.15, "lengths_Å": {"Ge49–Cl85": 2.22, "Ge57–H86": 1.55, "Cl85–H86": 2.78, "Ge49–Ge57": 3.4}, "stiff_vibrations_per_cm": [1951, 2054, 2103, 2106], "bonded_neighbours_Å": {"Ge49": "Cl85 2.22, Br84 2.41, Ge55 2.47, Ge45 2.58", "Ge57": "H80 1.53, H86 1.55, Ge40 2.39, Ge51 2.41", "Cl85": "Ge49 2.22", "H86": "Ge57 1.55"}, "hirshfeld_charges_e": {"Ge49": 0.2, "Ge57": 0.1, "Cl85": -0.11, "H86": -0.09}, "gap_eV": {"r²SCAN+rVV10": 1.56, "HSE06-D3(BJ)": 1.94}, "band_edges_from_the_vacuum_eV": {"r²SCAN+rVV10": {"highest_filled": -5.38, "lowest_empty": -3.83}, "HSE06-D3(BJ)": {"highest_filled": -5.57, "lowest_empty": -3.62}}, "dipole_e_Å": -0.35}]}, "structures": {"about": "Positions in Å of the reacting groups and the atoms that hold them, with the vacuum along +z. The minima and saddles are r²SCAN+rVV10's. The slab is periodic in its plane, so two bonded atoms may be printed a cell apart.", "the surface before the step": "Ge40 8.00 4.25 13.21; Ge45 6.00 -0.03 13.23; Ge49 6.00 1.50 15.14; Ge51 10.00 1.42 15.22; Ge55 3.97 2.84 15.20; Ge57 8.03 2.84 15.20; H80 7.99 3.73 16.46; Br84 6.00 0.23 17.14", "the surface after the step": "Ge40 8.11 4.36 13.08; Ge45 5.92 -0.11 13.43; Ge49 5.50 0.99 15.72; Ge51 10.02 1.50 15.16; Ge55 3.90 2.84 15.33; Ge57 8.15 3.01 15.05; H80 7.91 3.82 16.33; Br84 4.15 0.01 17.47; Cl85 7.23 0.88 17.10; H86 6.83 2.26 14.72"}, "run_times": ["r²SCAN+rVV10 relaxation in VASP, with the learned potential PET-MAD choosing the steps, 11 runs (84 to 86 atoms): 314 to 945 s each on 32 vCPUs (AMD EPYC, Intel Xeon).", "r²SCAN+rVV10 single point in VASP, after a rough start in RPBE, 11 runs (84 to 86 atoms): 272 to 646 s each on 32 vCPUs (AMD EPYC, Intel Xeon).", "search for the step's paths with the learned potential PET-MAD and D3(BJ), 2 runs (86 atoms): 2,776 to 3,460 s each on 16 vCPUs (AMD EPYC, Intel Xeon).", "starts for a second search with the learned potential PET-MAD and D3(BJ), 2 runs (86 atoms): 127 to 210 s each on 8 vCPUs (AMD EPYC).", "searches for saddles and their ends with a learned potential, and not DFT, 2 runs (86 atoms): 23 to 36 s each on one shared H100.", "r²SCAN+rVV10 relaxation of a molecule in VASP, with the learned potential PET-MAD choosing the steps (2 atoms): 57 s on 8 vCPUs (AMD EPYC).", "r²SCAN+rVV10 single point of a molecule in VASP, after a rough start in RPBE (2 atoms): 91 s on 8 vCPUs (AMD EPYC).", "r²SCAN+rVV10 search for saddles and their ends in VASP, with the learned potential PET-MAD choosing the steps, 2 runs (86 atoms): 11,504 to 27,227 s each on 32 vCPUs (AMD EPYC).", "search for the lowest product with the learned potential PET-MAD and D3(BJ) (86 atoms): 192 s on 16 vCPUs (AMD EPYC).", "rev-vdW-DF2 single point of a molecule in VASP, after a rough start in RPBE (2 atoms): 48 s on 8 vCPUs (AMD EPYC).", "RPBE single point of a molecule in VASP, after a rough start in RPBE (2 atoms): 26 s on 8 vCPUs (AMD EPYC).", "HSE06-D3(BJ) single point of a molecule in VASP, after a rough start in RPBE (2 atoms): 37 s on 8 vCPUs (AMD EPYC).", "rev-vdW-DF2 single point in VASP, after a rough start in RPBE, 6 runs (84 to 86 atoms): 212 to 282 s each on 16 vCPUs (AMD EPYC, Intel Xeon).", "RPBE single point in VASP, after a rough start in RPBE, 6 runs (84 to 86 atoms): 172 to 229 s each on 16 vCPUs (AMD EPYC, Intel Xeon).", "HSE06-D3(BJ) single point in VASP, after a rough start in RPBE, 6 runs (84 to 86 atoms): 700 to 1,353 s each on 32 vCPUs (AMD EPYC).", "r²SCAN+rVV10 force constants by finite differences in VASP, 6 runs (84 to 86 atoms): 7,203 to 8,619 s each on 32 vCPUs (AMD EPYC, Intel Xeon).", "r²SCAN+rVV10 force constants by finite differences in VASP (2 atoms): 359 s on 8 vCPUs (AMD EPYC)."]}